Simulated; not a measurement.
{"formula": "Cs3Bi7Se12", "space_group": "Cm", "property": "orbital make-up of the electronic states", "method": {"name": "r²SCAN+rVV10, with Löwdin's projections of the states", "program": "our DFT code", "known_error": "In our tests on 61 crystals, our DFT code and VASP agreed within 0.05 eV on a centre and 1 point on a share nine times in ten, but another choice of orbitals often changes a share by 10 to 60% of itself, and typically moves a centre by 0.1 eV, or by 0.3 for an early metal's d and 0.7 for a metal's p."}, "notes": ["Our DFT code projects the states on free atoms' orbitals, made orthogonal by Löwdin's method, and our own script averages over energy, so counts and shares are approximate.", "A shell's centre is the mean energy of the middle 80% of its filled states, over all its element's atoms, and its marks are the means around their 10% and 90% points. Its count includes its share of the bonds, so a formally empty shell has one too.", "Energies are from the valence-band top, and states are counted down to −17 eV. A shell may have gaps between its marks, so its centre is a mean and needn't be a level. Weight in a distant band can pull a mark far out, and the centre too.", "The shares of the highest filled and the lowest empty state are means over any states that are degenerate with them. Those within 0.3 eV can differ, since a flatter band nearby can outweigh that state.", "The rest of the states lies in shells that aren't named, such as most elements' outer s, or in no orbital, as between the atoms. Most metals' empty p shells aren't projected on, so their neighbours' counts and shares take in part of that weight.", "The empty d shell of Cs isn't projected on, so the other atoms' shares take in part of that weight.", "These states are calculated without spin–orbit coupling, which would split Bi 6p, Cs 5p and Se 4p, and could mix or swap the make-up of the band edges.", "The remaining notes are on the crystal's structure and ground state.", "The ground state's band edges weren't searched for again with spin–orbit coupling, so its gap with that may be too wide. The ground state's two gaps alone don't show whether spin–orbit coupling has inverted the bands.", "Without spin–orbit coupling, the gap in r²SCAN+rVV10 of a compound of Pb, Bi or Po can be far wider than the real one, as it is in PbTe and Bi₂Te₃.", "With spin–orbit coupling a gap in r²SCAN+rVV10 is usually too narrow, unless the bands are inverted, so it needn't be nearer the real one than the gap without."], "structure": {"cell": {"a": 27.339, "b": 4.199, "c": 13.262, "beta": 107.61}, "sites": [["Cs", "2a", 0, 0, 0], ["Cs", "2a", 0.2717, 0, 0.7462], ["Cs", "2a", 0.6141, 0, 0.3116], ["Bi", "2a", 0.1384, 0, 0.8854], ["Bi", "2a", 0.3207, 0, 0.4031], ["Bi", "2a", 0.3607, 0, 0.0935], ["Bi", "2a", 0.5544, 0, 0.6238], ["Bi", "2a", 0.7269, 0, 0.1418], ["Bi", "2a", 0.9163, 0, 0.6621], ["Bi", "2a", 0.9613, 0, 0.3578], ["Se", "2a", 0.0325, 0, 0.7569], ["Se", "2a", 0.0661, 0, 0.4746], ["Se", "2a", 0.2163, 0, 0.2927], ["Se", "2a", 0.2468, 0, 1.0058], ["Se", "2a", 0.4087, 0, 0.7932], ["Se", "2a", 0.44, 0, 0.4991], ["Se", "2a", 0.4715, 0, 0.2104], ["Se", "2a", 0.6194, 0, 0.0297], ["Se", "2a", 0.659, 0, 0.7477], ["Se", "2a", 0.8093, 0, 0.5466], ["Se", "2a", 0.8415, 0, 0.2596], ["Se", "2a", 0.8654, 0, 0.9599]], "relaxed_in": "r²SCAN+rVV10", "starting_structure": "a measured one from the Crystallography Open Database"}, "values": {"filled_shells": {"Cs 5p": {"electrons_per_atom": 6.0, "centre_eV": -8.63, "lower_mark_eV": -9.0, "upper_mark_eV": -8.4}, "Bi 6s": {"electrons_per_atom": 2.0, "centre_eV": -10.38, "lower_mark_eV": -13.6, "upper_mark_eV": -3.8}, "Bi 6p": {"electrons_per_atom": 2.3, "centre_eV": null, "lower_mark_eV": null, "upper_mark_eV": -2.1}, "Se 4p": {"electrons_per_atom": 4.7, "centre_eV": -2.19, "lower_mark_eV": -4.8, "upper_mark_eV": -0.8}}, "shares_within_0.3_eV_of_the_valence_band_top_percent": {"Se 4p": 77, "Bi 6p": 10, "Bi 6s": 9, "the rest": 4}, "shares_within_0.3_eV_of_the_conduction_band_bottom_percent": {"Bi 6p": 64, "Se 4p": 17, "Bi 6s": 1, "the rest": 18}, "shares_of_the_highest_filled_state_percent": {"Se 4p": 80, "Bi 6s": 10, "Bi 6p": 6, "the rest": 4}, "shares_of_the_lowest_empty_state_percent": {"Bi 6p": 67, "Se 4p": 13, "Bi 6s": 1, "the rest": 19}}, "ground_state": {"method": "r²SCAN+rVV10", "program": "our DFT code", "energy_above_hull_meV_per_atom": 3, "magnetic_order": "none"}, "notes_on_the_results": {"notes": ["Part of Bi 6p lies far down, among the s bands, which pull its lower mark down to −10.9 eV, and can pull its centre too, which comes out at −3.97 eV, so neither is given as a value.", "The highest energy at which Cs 5p holds most of the states is −8.22 eV, and the next band begins 3.05 eV above that."]}, "run_times": {"this_property": ["Our DFT code, r²SCAN+rVV10 single point with density of states (22 atoms, 147 k-points, 980-point k-mesh for the density of states): 18 min on 16 vCPUs (AMD EPYC)."]}}